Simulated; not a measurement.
{"material": "amorphous SiO₂/largely crystalline HfO₂ with an oxide layer of 75% Ce and 25% V", "family": "dipole layers between amorphous silica and largely crystalline hafnia", "design": {"dopant": "V", "codopant": "Ce", "share": 75}, "added_cations_1e14_per_cm2": {"Ce": 5.44, "V": 1.81}, "method": "Learned potentials made this structure. NEP89 quenched the two films, and PET-MAD relaxed them, and then, with every mass set to 25 u, melted the middle of the stack at 5000 K, held it at 3200 K for 4.5 ps, cooled it to 1400 K in 9 ps and then to 100 K, and relaxed it. r²SCAN at 500 eV (PAW, Γ point, dipole correction) then relaxed it for up to 12 steps, towards 0.12 eV/Å. Atoms tagged 0 stayed where the potentials put them, and those tagged 2 moved as one body. The undoped stacks' and crystalline oxides' values were calculated beforehand in the DFT code, with the same PAW files. A threshold shift is the vacuum step of a blank, which is the same stack with a layer of HfO₂, less this stack's.", "check_against_measurements": "This method missed its check: for six elements, differences between mean shifts were 0.32 V off, where 0.25 was allowed and predicting no change gives 0.44. That supports a large change's direction, and not its size. The other quantities are unchecked. No measured shift was compared for Ce. No measured shift was compared for V.", "limits": "There is no silicon channel, gate metal or fixed charge, and the layer was put at the interface by hand. The potentials have no explicit long-range electrostatics. PET-MAD's energies favour large dipoles more than r²SCAN's do, so it probably exaggerates differences between layers. The slab's free faces can set its gap. The melt's height is fixed by an assumed volume for each oxide, which the added thickness mostly repeats.", "note": "This is one small glass. Its step scatters from glass to glass by 0.6 to 1.2 V, depending on the layer, so only the mean of many is a prediction. A state's shares are as the DFT code divides it among the atoms, and another division would give other shares.", "zero_of_the_shifts": "The blank only adds HfO₂ to HfO₂, which should shift nothing, yet its vacuum step lies 0.26 ± 0.05 V from that of the stack with no layer, for an unknown cause. So the zero of these shifts is unsure by about that much, and those from the blank were mostly more negative than the measured ones.", "threshold_shift_of_all_cells_V": {"mean": -0.461, "standard_error": 0.061, "cells": 122, "mean_from_the_stack_with_no_layer": -0.198}, "r2SCAN": {"vacuum_step_hafnia_less_silica_eV": -2.05, "slab_gap_eV": 1.324, "highest_filled_state_shares": {"O": 0.91, "Si": 0.0, "Hf": 0.05, "Ce": 0.04, "V": 0.0}, "lowest_empty_state_shares": {"O": 0.03, "Si": 0.0, "Hf": 0.0, "Ce": 0.97, "V": 0.0}, "threshold_shift_V": 0.105, "largest_force_left_eV_per_angstrom": 0.104, "dopants": {"Ce": {"effective_coordination_number": 5.38, "oxygen_bond_angstrom": 2.245, "share_of_its_oxygens_on_Si": 0.48, "share_of_its_oxygens_on_Hf": 0.56}, "V": {"effective_coordination_number": 4.54, "oxygen_bond_angstrom": 1.775, "share_of_its_oxygens_on_Si": 0.1, "share_of_its_oxygens_on_Hf": 0.7}}, "Si_O_Si_bridges": 39, "oxygens_on_one_Si": 18, "O_O_bonds": 0}, "structure_from_the_learned_potentials": {"cell_angstrom": [10.5, 10.5, 30.0], "elements": "O O O O O Si Si O Si Si Si Si O O O O O O Si O O O Si O Si Si O Si Si O O O O O O Si O O O O Si O O O O Si Si Si O O O Si Si Si O O O O O O O Si O O O Si O O Si Si O O Hf Hf O Hf Hf O Hf O O O O O Hf O O O O Hf O O Hf Hf Hf Hf Hf O Hf O O Hf Hf O O O O O O O O Hf O O Hf O Hf O O O O O Hf O O Hf O O O O O Hf O O O O Hf O Hf O O O Hf O Ce O O O O O V O Ce O O O V O O Ce O Ce O Ce O O O Ce O", "tags": "1110001010101101001111000100110001011100111010110101001111011100011100002121211222111211111221211111222121112222222222212111111221222111211212221111111111111111111111111", "positions_angstrom": [[7.248, 0.659, 9.909], [1.14, 7.997, 9.666], [5.704, 1.649, 20.737], [3.056, 2.138, 5.506], [9.836, 2.84, 7.799], [6.588, 8.017, 8.756], [9.103, 8.23, 11.668], [6.633, 6.939, 7.552], [2.733, 8.248, 9.526], [5.746, 5.693, 7.064], [4.82, 0.587, 13.358], [9.728, 3.36, 6.245], [9.151, 9.613, 10.764], [3.347, 1.193, 13.768], [7.892, 8.933, 8.601], [9.777, 2.086, 12.054], [4.562, 0.267, 6.674], [6.863, 2.815, 7.739], [6.551, 6.728, 11.691], [2.365, 5.349, 13.644], [4.769, 9.504, 13.68], [6.373, 7.181, 10.124], [1.737, 2.535, 6.34], [1.404, 1.349, 7.416], [3.181, 6.99, 6.919], [0.48, 6.582, 10.065], [0.522, 5.616, 8.748], [4.098, 9.515, 7.54], [8.551, 1.79, 13.017], [0.647, 0.956, 14.48], [2.936, 9.624, 8.692], [5.341, 8.984, 8.429], [10.031, 4.957, 6.37], [8.556, 0.358, 13.781], [1.696, 6.51, 6.518], [0.748, 2.051, 11.428], [3.379, 8.298, 10.984], [10.304, 4.968, 13.3], [3.284, 7.019, 8.554], [5.412, 4.876, 8.425], [1.906, 0.491, 13.548], [0.612, 1.863, 9.846], [6.969, 5.191, 12.044], [1.871, 3.975, 7.108], [5.178, 0.763, 11.755], [6.883, 3.196, 6.144], [1.23, 4.887, 12.544], [3.238, 5.211, 15.061], [3.531, 8.483, 6.418], [4.506, 4.244, 14.735], [0.426, 2.668, 5.384], [7.727, 8.34, 17.127], [5.512, 3.273, 8.539], [0.095, 1.511, 8.372], [9.539, 6.972, 10.685], [7.63, 7.833, 12.209], [1.344, 5.939, 11.309], [3.723, 6.782, 15.244], [6.562, 4.777, 6.015], [1.561, 0.792, 11.983], [8.328, 2.821, 14.258], [8.467, 10.192, 9.409], [9.449, 0.382, 8.274], [4.343, 6.039, 6.339], [8.344, 2.953, 5.537], [6.319, 1.54, 10.908], [5.606, 2.721, 10.05], [5.175, 6.832, 12.553], [0.892, 5.282, 7.21], [4.426, 1.811, 6.297], [4.299, 2.592, 7.72], [5.72, 2.302, 5.449], [7.407, 1.872, 24.186], [0.625, 2.718, 20.452], [2.154, 0.729, 24.605], [0.447, 8.073, 20.484], [3.906, 1.879, 24.185], [5.692, 9.37, 20.838], [10.085, 9.598, 14.594], [2.151, 5.982, 24.613], [0.403, 3.132, 22.607], [9.154, 8.422, 24.554], [5.659, 0.602, 16.994], [10.472, 9.069, 18.808], [5.617, 0.278, 19.034], [5.658, 0.729, 24.608], [6.238, 8.016, 16.643], [0.68, 9.367, 16.22], [0.702, 3.818, 18.689], [7.438, 2.801, 20.442], [5.833, 1.483, 14.24], [0.401, 5.658, 22.798], [3.902, 7.132, 24.183], [9.318, 0.375, 19.047], [9.154, 9.79, 23.076], [0.366, 7.764, 17.224], [7.53, 8.362, 20.524], [2.584, 1.763, 16.509], [8.832, 5.645, 19.343], [8.723, 7.117, 17.569], [9.152, 5.98, 24.616], [0.403, 1.875, 24.186], [5.655, 9.794, 23.08], [4.358, 8.963, 18.649], [5.654, 5.985, 24.612], [0.564, 1.309, 18.851], [7.263, 4.253, 18.983], [6.992, 6.611, 19.609], [7.406, 0.407, 22.788], [5.653, 3.171, 24.56], [9.155, 3.167, 24.568], [2.153, 9.796, 23.077], [2.15, 8.424, 24.549], [0.403, 8.384, 22.596], [7.404, 7.13, 24.185], [0.403, 0.411, 22.79], [9.153, 4.54, 23.093], [7.413, 3.13, 22.607], [5.65, 8.425, 24.555], [9.265, 1.18, 17.054], [3.904, 8.384, 22.597], [7.971, 5.568, 14.824], [3.903, 2.648, 20.532], [2.192, 7.02, 20.434], [9.131, 4.337, 20.865], [4.345, 7.622, 17.049], [2.316, 7.282, 17.57], [7.408, 8.379, 22.598], [3.903, 5.657, 22.8], [9.253, 1.791, 20.567], [3.907, 0.41, 22.792], [5.654, 4.545, 23.09], [2.156, 3.17, 24.56], [0.239, 6.417, 18.967], [7.562, 9.245, 18.576], [10.389, 6.899, 15.395], [0.402, 7.132, 24.182], [4.2, 3.99, 18.975], [3.694, 8.374, 20.499], [9.152, 0.724, 24.606], [9.087, 9.637, 20.889], [7.406, 5.656, 22.799], [2.151, 4.543, 23.089], [3.906, 3.132, 22.603], [4.404, 2.68, 16.799], [7.274, 2.203, 12.053], [2.229, 1.708, 20.89], [7.412, 1.304, 18.962], [5.709, 4.251, 20.959], [2.084, 9.452, 20.951], [9.655, 5.413, 14.912], [9.125, 7.081, 20.764], [0.646, 2.308, 16.839], [8.455, 9.247, 15.98], [6.422, 3.111, 16.23], [1.896, 9.378, 13.745], [5.588, 5.368, 19.5], [4.67, 6.481, 20.364], [10.008, 8.454, 12.967], [7.378, 1.162, 15.876], [1.483, 3.424, 11.903], [3.471, 7.928, 13.057], [10.057, 4.269, 16.053], [2.272, 5.355, 18.888], [2.19, 4.259, 20.871], [4.068, 1.455, 18.823], [4.884, 5.982, 17.898], [6.554, 4.117, 13.883], [2.579, 4.567, 16.395]]}, "structure_after_r2SCAN": {"cell_angstrom": [10.5, 10.5, 30.0], "elements": "O O O O O Si Si O Si Si Si Si O O O O O O Si O O O Si O Si Si O Si Si O O O O O O Si O O O O Si O O O O Si Si Si O O O Si Si Si O O O O O O O Si O O O Si O O Si Si O O Hf Hf O Hf Hf O Hf O O O O O Hf O O O O Hf O O Hf Hf Hf Hf Hf O Hf O O Hf Hf O O O O O O O O Hf O O Hf O Hf O O O O O Hf O O Hf O O O O O Hf O O O O Hf O Hf O O O Hf O Ce O O O O O V O Ce O O O V O O Ce O Ce O Ce O O O Ce O", "tags": "1110001010101101001111000100110001011100111010110101001111011100011100002121211222111211111221211111222121112222222222212111111221222111211212221111111111111111111111111", "positions_angstrom": [[7.304, 0.681, 9.864], [1.154, 8.022, 9.672], [6.023, 1.686, 20.53], [3.056, 2.138, 5.506], [9.836, 2.84, 7.799], [6.588, 8.017, 8.756], [9.184, 8.258, 11.634], [6.633, 6.939, 7.552], [2.746, 8.249, 9.515], [5.746, 5.693, 7.064], [5.008, 0.607, 13.34], [9.728, 3.36, 6.245], [9.223, 9.636, 10.736], [3.542, 1.269, 13.641], [7.892, 8.933, 8.601], [9.964, 2.228, 11.966], [4.562, 0.267, 6.674], [6.863, 2.815, 7.739], [6.665, 6.779, 11.68], [2.566, 5.376, 13.509], [4.902, 9.541, 13.723], [6.409, 7.198, 10.13], [1.737, 2.535, 6.34], [1.404, 1.349, 7.416], [3.181, 6.99, 6.919], [0.5, 6.597, 10.04], [0.522, 5.616, 8.748], [4.098, 9.515, 7.54], [8.727, 1.884, 12.882], [0.871, 1.102, 14.364], [2.936, 9.624, 8.692], [5.341, 8.984, 8.429], [10.031, 4.957, 6.37], [8.773, 0.443, 13.618], [1.696, 6.51, 6.518], [0.927, 2.114, 11.336], [3.458, 8.284, 10.944], [10.523, 4.843, 13.261], [3.284, 7.019, 8.554], [5.412, 4.876, 8.425], [2.105, 0.587, 13.425], [0.702, 1.901, 9.786], [7.184, 5.265, 12.001], [1.871, 3.975, 7.108], [5.363, 0.725, 11.742], [6.883, 3.196, 6.144], [1.42, 4.883, 12.445], [3.434, 5.232, 14.918], [3.531, 8.483, 6.418], [4.693, 4.259, 14.598], [0.426, 2.668, 5.384], [8.026, 8.384, 16.906], [5.512, 3.273, 8.539], [0.095, 1.511, 8.372], [9.559, 6.975, 10.664], [7.702, 7.924, 12.193], [1.407, 5.971, 11.255], [3.926, 6.792, 15.106], [6.562, 4.777, 6.015], [1.721, 0.837, 11.868], [8.533, 2.884, 14.147], [8.492, 10.182, 9.391], [9.449, 0.382, 8.274], [4.343, 6.039, 6.339], [8.344, 2.953, 5.537], [6.421, 1.573, 10.87], [5.628, 2.732, 10.059], [5.314, 6.809, 12.57], [0.892, 5.282, 7.21], [4.426, 1.811, 6.297], [4.299, 2.592, 7.72], [5.72, 2.302, 5.449], [7.712, 1.925, 23.944], [0.944, 2.739, 20.238], [2.459, 0.782, 24.363], [0.771, 8.08, 20.266], [4.211, 1.932, 23.943], [6.0, 9.414, 20.61], [10.322, 9.709, 14.415], [2.456, 6.035, 24.371], [0.708, 3.185, 22.365], [9.459, 8.475, 24.312], [5.954, 0.642, 16.814], [10.778, 9.091, 18.617], [5.927, 0.323, 18.85], [5.964, 0.781, 24.366], [6.547, 8.03, 16.42], [0.921, 9.39, 16.012], [1.049, 3.809, 18.472], [7.748, 2.858, 20.208], [6.012, 1.532, 14.197], [0.706, 5.71, 22.556], [4.206, 7.185, 23.941], [9.618, 0.4, 18.862], [9.459, 9.843, 22.834], [0.688, 7.794, 17.033], [7.83, 8.396, 20.292], [2.898, 1.752, 16.304], [9.122, 5.699, 19.096], [9.04, 7.179, 17.348], [9.456, 6.033, 24.374], [0.708, 1.928, 23.944], [5.96, 9.846, 22.838], [4.674, 9.018, 18.431], [5.958, 6.037, 24.37], [0.863, 1.316, 18.651], [7.544, 4.314, 18.735], [7.289, 6.671, 19.341], [7.711, 0.46, 22.546], [5.958, 3.224, 24.318], [9.46, 3.22, 24.326], [2.458, 9.849, 22.835], [2.456, 8.476, 24.307], [0.708, 8.436, 22.354], [7.709, 7.182, 23.943], [0.708, 0.463, 22.548], [9.458, 4.592, 22.851], [7.718, 3.183, 22.365], [5.955, 8.478, 24.313], [9.59, 1.139, 16.837], [4.21, 8.437, 22.355], [8.237, 5.648, 14.743], [4.223, 2.697, 20.308], [2.512, 7.046, 20.21], [9.409, 4.386, 20.618], [4.652, 7.701, 16.838], [2.634, 7.358, 17.407], [7.714, 8.432, 22.356], [4.208, 5.71, 22.558], [9.553, 1.834, 20.361], [4.212, 0.463, 22.55], [5.959, 4.598, 22.848], [2.461, 3.223, 24.318], [0.546, 6.419, 18.744], [7.868, 9.301, 18.343], [10.797, 6.735, 15.293], [0.707, 7.184, 23.94], [4.513, 4.021, 18.724], [3.995, 8.409, 20.27], [9.458, 0.776, 24.364], [9.364, 9.688, 20.663], [7.711, 5.709, 22.557], [2.456, 4.596, 22.847], [4.211, 3.185, 22.361], [4.693, 2.696, 16.599], [7.422, 2.272, 11.959], [2.551, 1.744, 20.676], [7.722, 1.371, 18.718], [6.008, 4.292, 20.713], [2.386, 9.483, 20.708], [9.902, 5.343, 14.854], [9.423, 7.126, 20.52], [0.952, 2.3, 16.651], [8.711, 9.308, 15.752], [6.695, 3.215, 16.06], [2.023, 9.478, 13.611], [5.889, 5.41, 19.232], [4.986, 6.523, 20.115], [10.148, 8.438, 12.899], [7.684, 1.221, 15.748], [1.741, 3.45, 11.78], [3.604, 7.967, 13.005], [10.192, 4.184, 16.025], [2.578, 5.365, 18.643], [2.499, 4.294, 20.641], [4.372, 1.487, 18.628], [5.164, 6.024, 17.644], [6.773, 4.22, 13.83], [2.76, 4.58, 16.238]]}, "run_times": ["melt and quench of 2 cells with the learned potential PET-MAD, 64 runs (169 atoms): 2,076 to 7,426 s each on 4 vCPUs (AMD EPYC, Intel Xeon).", "r²SCAN relaxation, 126 runs (169 atoms): 527 to 4,284 s each on 16 vCPUs (AMD EPYC, Intel Xeon).", "HSE06 single point, 4 runs (169 atoms): 1,064 to 1,341 s each on 16 vCPUs (AMD EPYC, Intel Xeon).", "r²SCAN relaxation, with no result as it passed its time limit: 21,604 s on 16 vCPUs (Intel Xeon)."]}